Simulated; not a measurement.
{"fragment": "Ta(cyclo[CCHCHCHCH])", "formula": "TaC5H4", "face": "TaSi₂(10-12)", "about": "Part of a network of reactions for the thermal atomic layer deposition of TaSi2 on itself. The slab was cut from the crystal at rev-vdW-DF2's lattice (a = 4.800, c = 6.586 Å), and is 7.6 Å thick, with its lowest 52% of atoms held and Si outermost. In rev-vdW-DF2 it had the lowest surface energy of 24 endings of 6 low-index faces that aren't polar, each in its smallest cell, at chemical potentials midway between those of the film's equilibria with its two neighbouring solids. In rev-vdW-DF2's tests of this slab with Cl, CO and an adatom, a finer k-mesh than the energies' moved an energy of adsorption by up to 0.009 eV (0.6%), a wider cell (where the site was the same) by 0.01 eV (0.7%), and more held layers by 0.06 eV (3.8%), where the percentages are of those energies' mean size.", "method": "Plane-wave PAW DFT. rev-vdW-DF2 made the structures and vibrations, from starts that learned potentials proposed, and r²SCAN+rVV10, optB88-vdW and RPBE are single points on those structures. optB88-vdW is close kin to rev-vdW-DF2, so their agreement shows little, and RPBE has no dispersion, so it binds large fragments too weakly. A star marks what is adsorbed. Each fragment is alone in its cell on a clean face, where a film that grows is crowded and rough. Energies are electronic, with no zero-point energy unless they say so. The slab is Ta27Si60, with its lowest 45 atoms held, in a cell of 1.53 nm² by 25 Å, with a dipole correction. Its k-mesh is 2×2 shifted for structures and 3×3 shifted for energies, which are extrapolated from a Gaussian smearing of 0.2 eV. Each energy had a search for lower electronic states. rev-vdW-DF2's also tested for a magnet, and the other methods have spin only where it found one. Free molecules and solids were relaxed in rev-vdW-DF2 too, in cells and meshes of their own, and each method has one cutoff for them and the slab. Atoms count as bonded within 1.22 times the sum of their covalent radii plus 0.1 Å, and hollows of different stacking aren't told apart. Wavenumbers are with the slab held still, so by the reduced mass the stretch of a bond to one of its atoms is too low, by up to about half where that atom is much the lighter.", "search": "The learned potential PET-MAD relaxed 112 starts, which were made by docking it at random sites. It then tried 96 changes to the lowest. Another learned potential relaxed 144 more starts. DFT relaxed 4 of the proposed structures.", "known_errors": ["Against 9 binding energies of H, O and small molecules on Ru, Rh and Ir, derived from measurements, the mean absolute error was 0.33 eV (29% of the mean size) in rev-vdW-DF2, 0.49 (43%) in r²SCAN+rVV10, 0.33 (29%) in optB88-vdW and 0.29 (25%) in RPBE. In rev-vdW-DF2, all of them were too strong. RPBE's error is mostly that of NH₃ and two alkanes, which it binds too weakly or not at all. In rev-vdW-DF2, 7 differences between them of over 0.2 eV (0.61 on average) were 25% off, and 100% had the right sign. So rev-vdW-DF2 missed our pass mark (0.2 eV and 25%, with differences under 50% off and 85% right in sign). Trends between faces are barely tested. No measured case had a halogen, a precursor or a large ligand, or was on Mo or a compound.", "In all 26 whole reactions that were checked against tabulated enthalpies (of metal halides, carbonyls and RuO₄), all four methods put the way from the gaseous precursor to the film too far uphill, by a mean 1.6 to 1.9 eV a molecule (47% to 57% of the mean size). Their spread doesn't show this error, and how it's shared among the steps is unknown.", "A random 75 early fragments were searched again, about three times as hard and from another seed. In rev-vdW-DF2 that found a state over 0.1 eV lower (3% of a mean formation energy) in 6 of them, by at most 0.8 eV. The larger ones among them had had about 50 to 65 starts on PET-MAD, where later ones have 112."], "first_starts_that_became_something_else_on_PET-MAD": {"TaH(cyclo[CCCHCHCH])*": 2, "Ta(CHCHCHCHC)*": 1}, "formation_energy_eV": {"reaction": "Ta(solid) + 5 CH4(g) → Ta(cyclo[CCHCHCHCH])* + 8 H2(g)", "rev-vdW-DF2": 4.17, "r²SCAN+rVV10": 4.68, "optB88-vdW": 4.24, "RPBE": 5.34, "range": "1.17 eV, 25% of their mean size (0.51 eV without RPBE)", "signs": "agree"}, "in_rev-vdW-DF2": {"bonded": "Ta to 5 Si and 2 Ta; C to 1 Si", "bonds_to_the_slab_Å": {"Ta1–Si(s)": [2.56, 2.58, 2.63, 2.68, 2.9], "Ta1–Ta(s)": [3.16, 3.24], "C2–Si(s)": [1.9]}, "own_bonds_Å": {"Ta1–C2": 2.35, "Ta1–C3": 2.38, "C2–C3": 1.45, "Ta1–C5": 2.42, "C3–C5": 1.42, "Ta1–C7": 2.43, "C5–C7": 1.43, "Ta1–C9": 2.4, "C2–C9": 1.44, "C7–C9": 1.42}, "bader_charge_e": -0.04, "bader_charges_e": {"Ta1": 1.08, "C2": -0.78, "C3": -0.16, "C5": -0.15, "C7": -0.15, "C9": -0.15}, "work_function_eV": {"clean": 4.94, "with_it": 4.41}, "d_band_centre_of_the_bonded_atoms_when_clean_eV": 0.62, "largest_move_of_a_slab_atom_Å": 0.27, "poses_and_their_eV_above_it_on_the_structures_mesh": [["Ta to 5 Si and 2 Ta; C to 1 Si", 0.0], ["Ta to 5 Si and 2 Ta; C to 1 Si", 0.17], ["Ta to 4 Si and 2 Ta; C to 1 Si", 0.43]], "structure_Å": "Ta1 0.00 0.00 0.91; C2 -0.40 -2.10 1.88; C3 -1.29 -1.15 2.54; H4 -2.37 -1.16 2.46; C5 -0.51 -0.21 3.26; H6 -0.89 0.63 3.85; C7 0.87 -0.57 3.10; H8 1.71 -0.05 3.55; C9 0.93 -1.73 2.29; H10 1.84 -2.25 2.00; Si(s) -0.26 0.08 -1.66; Ta(s) -2.63 -0.88 -0.77; Ta(s) 0.53 2.62 -0.78; Si(s) 1.56 -1.47 -0.70; Si(s) -0.87 -2.66 0.13; Si(s) 2.31 0.86 -0.03; Si(s) -1.87 1.53 0.08"}, "run_times": ["a search for a fragment's poses with the learned potential PET-MAD (97 atoms): 1,166 s on 16 vCPUs (Intel Xeon).", "relaxations with a learned potential, and not DFT (97 atoms): 31 s on one shared H100.", "rev-vdW-DF2 relaxation of a slab, 5 runs (87 to 97 atoms): 36 to 681 s each on 16 vCPUs (AMD EPYC, Intel Xeon).", "rev-vdW-DF2 single point on a slab, with a search for lower electronic states, 3 runs (87 to 97 atoms): 24 to 331 s each on 16 vCPUs (AMD EPYC).", "r²SCAN+rVV10 single point on a slab, with a search for lower electronic states, 2 runs (87 to 97 atoms): 135 to 705 s each on 16 vCPUs (AMD EPYC, Intel Xeon).", "optB88-vdW single point on a slab, with a search for lower electronic states, 2 runs (87 to 97 atoms): 43 to 121 s each on 16 vCPUs (AMD EPYC).", "RPBE single point on a slab, with a search for lower electronic states, 2 runs (87 to 97 atoms): 48 to 93 s each on 16 vCPUs (AMD EPYC).", "rev-vdW-DF2 force constants of an adsorbate by finite differences in the DFT code, 2 runs (97 atoms): 719 to 733 s each on 16 vCPUs (AMD EPYC)."]}